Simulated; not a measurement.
{"title": "Selective deposition: the packing of a layer of BuSH [butanethiol] on Cu₂O(100) with 5.6 bridging OH per nm² (a model of copper's native oxide)", "series": [{"series": "Selective deposition: a layer of BuSH [butanethiol] on each surface", "what_changes": "the surface"}, {"series": "Selective deposition: a layer of each inhibitor on Cu₂O(100) with 5.6 bridging OH per nm² (a model of copper's native oxide)", "what_changes": "the inhibitor"}], "layer": "a layer of C₄H₉S from BuSH, held by S–Cu bonds, in place of some of the face's OH", "equation": "BuSH + OH* → C₄H₉S* + H₂O", "notation": "A star marks what is bound to the surface.", "method": {"slab": "The slab was cut from the bulk crystal, with 4 planes of Cu, and an H on each outer O of both sides, so that every Cu is Cu(I) with two bonds. The whole slab was relaxed, and its lower half then held. Three anneals of 1.5 ps from 550 K in r²SCAN+rVV10 found no lower form. For this record DFT relaxed all but the 56 held atoms of the slab's 120 (Cu₆₄H₁₆O₄₀), in a periodic cell of 11.96 by 11.96 Å at 90° (1.43 nm²) that is 30 Å high.", "dft": "Plane-wave PAW DFT, with a cutoff of 540 eV (around which the plane waves fade out), the Γ point alone, Gaussian smearing of 0.01 eV and a dipole correction. Each gas is one molecule in a box, at the same cutoff. Structures were converged on r²SCAN+rVV10's own forces, nearly always to 0.04 eV/Å, and to 0.1 unless a doubt says otherwise, by our optimiser, in which a learned potential only chooses the next point. Each energy is then a single point with a search for lower electronic states, magnetic ones included. The values in HSE06-D3(BJ), optB88-vdW and rev-vdW-DF2 are such single points on r²SCAN+rVV10's structures, and not those methods' own minima or saddles.", "form": "Its form is the product of a first reaction on the clean face: condensation of its S–H with the face's O–H group. Our rule on r²SCAN+rVV10's rates picked it as the likeliest to last, of the forms that were calculated.", "search": "Molecules were added one at a time, from 621 starts in all, which the potential PET-MAD (PET-MAD-S 1.6, learned from r²SCAN without spin), with D3(BJ) added, relaxed and ranked. In that search each took the lowest site that was left, and the earlier ones kept theirs, though DFT may have preferred other sites at each coverage. The best were also annealed from 450 K with a second learned potential. At each listed coverage DFT took a few steps from the best few of each search, and relaxed the lowest. A lower packing may exist.", "lower_forms": "In r²SCAN+rVV10, the search for a precursor's reactions on this layer found the layer with a hole 0.13 eV lower. DFT relaxed each such form, in which molecules or protons have moved. The energies below are the lowest forms', but the structures, their other properties and the run times are the first search's."}, "known_errors": ["This method's transition states missed our check against measurements: r²SCAN+rVV10 put 18 of 19, mostly of small molecules on silicon and metals, lower against the gas than experiments do, and was off by 0.38 eV on average (76% of their mean size, or 3.7 decades in a rate at 250 °C), and rev-vdW-DF2 by 0.30 eV (59%). A second check judged r²SCAN+rVV10's mean errors by pass marks that we fixed beforehand. Its measurements are mostly of small molecules, and its desorptions mostly of weakly bound ones, near 200 K. The 55 free-energy barriers to desorption from metals were 22% off, mostly too high, which passes, but is no better than guessing one value for all (rev-vdW-DF2 was 30% off, mostly too low, and misses). Without Au and Ag r²SCAN+rVV10's error is 32%, which would miss. The 31 on bare oxides and graphite were 18% off, which passes (rev-vdW-DF2 was 29% off, and misses). The 20 prefactors of desorption were 1.5 decades off, mostly too high, which only just passes, but is no better than guessing one value for all. The 16 free-energy barriers to a first reaction on metals were 26% off, mostly too low, which misses (rev-vdW-DF2 was 26% off, mostly too low, and misses). The 14 free-energy barriers to a layer's decomposition on metals were 51% off, mostly too high, which misses, and is no better than guessing one value for all (rev-vdW-DF2 was 50% off, and misses). The worst was four times too high, in a perfect layer that left its fragments no free site, and 3 more layers gave no value. The 10 chances that a precursor reacts at a collision were 4.2 decades off, too high in 8, which misses, and is no better than guessing one value for all (rev-vdW-DF2 was 4.0 decades off, too high in 8, and misses). About half of those references are our estimates from the dose that saturates a face, whereas the calculation is for its best site. The 12 chances that H₂ or CH₄ reacts at a collision with a metal were 1.6 decades off, too high in 12, which passes (rev-vdW-DF2 was 1.0 decades off, too high in 10, and passes). The 43 full layers' densities were 27% off, which misses. On metals the outcome was right for 42 of 43 molecules that react on heating, and 18 of 27 that leave whole, which misses. Another 5 of its slowest cases hadn't ended. No rate was checked for a precursor of Mo, Ru or Hf, on a native oxide, or for any precursor on a layer.", "Of 30 random early layers that were searched again, twice as hard and from another seed, 28 (nine on conductors) were compared in r²SCAN+rVV10, as the other two had since been given another form. The full layer's count changed in 10 (36%), by one molecule in seven and by two in three, so its density is rough. At the same coverage the mean energy of adding moved by 0.05 eV on average (4% of its mean size), either way. The first molecule's moved by over 0.1 eV in five, and by 0.69 eV (32%) at most.", "A real native oxide is disordered, can have Cu(II) at its top, and has the metal beneath it. This slab has none of those, and no Cu that lacks a bond.", "Every molecule takes one form, that of the first on the clean face, and counts only if it lies about as close to the face as that. Later reactions, such as further bonds to the face or cross-links, are left out, as are the barriers to adding each molecule. The cell holds a whole number of molecules, so the density comes in steps of 0.70 per nm². A real layer has disorder and gaps that so small a cell can't show.", "Energies are electronic ones, extrapolated to no smearing, with no zero-point, thermal or entropy terms and no spin–orbit coupling. They hold for this slab and coverage, and the slab's size wasn't varied for this case.", "These are calculated steps on ideal slabs, and no forecast of whether or where a film grows, even where the methods agree. A rule that we built on such steps called 22 of 50 published cases of selective deposition rightly (44%), where always saying “no selectivity” gets 25."], "coverages": {"about": "An energy of adding is the equation's, for each molecule that was added since the row before, and is negative where that is favourable. Heights are those of each molecule's top atom above the clean face's four highest heavy atoms. The hidden share and the widest opening (a circle's diameter) are of the molecules' van der Waals spheres, seen from straight above. The spacing is the mean distance to the nearest molecule's foot. Charges are Bader's, for each molecule's largest fragment. All but the energies are r²SCAN+rVV10's.", "in_order": [{"molecules": 0, "per_nm2": 0.0, "protons_on_the_face": {"O–H": 8}, "dipole_e_Å": 0.01, "levels_from_the_vacuum_eV": {"highest_filled": -4.16, "lowest_empty": -3.01}}, {"molecules": 1, "per_nm2": 0.7, "energy_of_adding_eV": {"r²SCAN+rVV10": -1.26, "rev-vdW-DF2": -1.15, "optB88-vdW": -1.21, "HSE06-D3(BJ)": -1.46}, "bonds_to_the_face": {"S–Cu": {"for_each_molecule": 2.0, "mean_Å": 2.14}}, "heights_Å": [4.3], "spacing_Å": 12.0, "hidden_share": 0.22, "widest_opening_Å": 9.3, "charge_e": -0.36, "protons_on_the_face": {"O–H": 7}, "dipole_e_Å": 0.05, "levels_from_the_vacuum_eV": {"highest_filled": -4.11, "lowest_empty": -2.94}}, {"molecules": 2, "per_nm2": 1.4, "bonds_to_the_face": {"S–Cu": {"for_each_molecule": 2.0, "mean_Å": 2.14}}, "heights_Å": [3.9, 4.2], "spacing_Å": 8.4, "hidden_share": 0.44, "widest_opening_Å": 6.2, "charge_e": -0.37, "protons_on_the_face": {"O–H": 6}, "dipole_e_Å": 0.08, "levels_from_the_vacuum_eV": {"highest_filled": -4.08, "lowest_empty": -2.9}}, {"molecules": 3, "per_nm2": 2.1, "bonds_to_the_face": {"S–Cu": {"for_each_molecule": 2.0, "mean_Å": 2.14}}, "heights_Å": [4.1, 4.2, 4.3], "spacing_Å": 5.9, "hidden_share": 0.65, "widest_opening_Å": 5.0, "charge_e": -0.37, "protons_on_the_face": {"O–H": 5}, "dipole_e_Å": 0.09, "levels_from_the_vacuum_eV": {"highest_filled": -4.07, "lowest_empty": -2.88}}, {"molecules": 4, "per_nm2": 2.8, "bonds_to_the_face": {"S–Cu": {"for_each_molecule": 2.0, "mean_Å": 2.14}}, "heights_Å": [4.1, 4.2, 4.5, 4.7], "spacing_Å": 5.8, "hidden_share": 0.81, "widest_opening_Å": 2.8, "charge_e": -0.37, "protons_on_the_face": {"O–H": 4}, "dipole_e_Å": 0.12, "levels_from_the_vacuum_eV": {"highest_filled": -4.04, "lowest_empty": -2.83}}, {"molecules": 5, "per_nm2": 3.5, "bonds_to_the_face": {"S–Cu": {"for_each_molecule": 2.0, "mean_Å": 2.13}}, "heights_Å": [4.2, 4.2, 4.3, 5.5, 5.7], "spacing_Å": 4.3, "hidden_share": 0.91, "widest_opening_Å": 1.4, "charge_e": -0.36, "protons_on_the_face": {"O–H": 3}, "dipole_e_Å": 0.22, "levels_from_the_vacuum_eV": {"highest_filled": -3.91, "lowest_empty": -2.7}}, {"molecules": 6, "per_nm2": 4.2, "bonds_to_the_face": {"S–Cu": {"for_each_molecule": 2.0, "mean_Å": 2.13}}, "heights_Å": [4.3, 4.3, 5.4, 5.5, 5.7, 5.7], "spacing_Å": 4.3, "hidden_share": 0.96, "widest_opening_Å": 0.8, "charge_e": -0.36, "protons_on_the_face": {"O–H": 2}, "dipole_e_Å": 0.3, "levels_from_the_vacuum_eV": {"highest_filled": -3.8, "lowest_empty": -2.59}}, {"molecules": 7, "per_nm2": 4.9, "bonds_to_the_face": {"S–Cu": {"for_each_molecule": 2.0, "mean_Å": 2.13}}, "heights_Å": [4.3, 5.5, 5.8, 5.8, 5.8, 5.9, 5.9], "spacing_Å": 4.2, "hidden_share": 0.98, "widest_opening_Å": 1.0, "charge_e": -0.36, "protons_on_the_face": {"O–H": 1}, "dipole_e_Å": 0.39, "levels_from_the_vacuum_eV": {"highest_filled": -3.69, "lowest_empty": -2.46}}, {"molecules": 8, "per_nm2": 5.6, "is": "the full layer", "bonds_to_the_face": {"S–Cu": {"for_each_molecule": 2.0, "mean_Å": 2.13}}, "heights_Å": [5.9, 5.9, 5.9, 5.9, 5.9, 5.9, 5.9, 5.9], "spacing_Å": 4.2, "hidden_share": 1.0, "widest_opening_Å": 0.0, "charge_e": -0.36, "dipole_e_Å": 0.47, "levels_from_the_vacuum_eV": {"highest_filled": -3.59, "lowest_empty": -2.36}}]}, "full_layer": {"criterion": "By our own criterion the layer is full once further molecules would each gain over 0.5 eV less than the first, on average. That is the least limit that we use.", "molecules": 8, "per_nm2": 5.6, "beyond": "The search saw no open site left of the sort that this form needs.", "count_by_each_method_among_the_listed_coverages": {"r²SCAN+rVV10": 8, "rev-vdW-DF2": 8, "optB88-vdW": 8, "HSE06-D3(BJ)": 8}}, "values": [{"quantity": "the energy of adding the first molecule", "eV": {"r²SCAN+rVV10": -1.26, "rev-vdW-DF2": -1.15, "optB88-vdW": -1.21, "HSE06-D3(BJ)": -1.46}, "agreement": "The slab's 4 methods with dispersion agree on the sign, and span 0.31 eV, or 25% of r²SCAN+rVV10's value."}, {"quantity": "the mean energy of adding a molecule, up to the full layer", "eV": {"r²SCAN+rVV10": -1.31, "rev-vdW-DF2": -1.25, "optB88-vdW": -1.36, "HSE06-D3(BJ)": -1.57}, "agreement": "The slab's 4 methods with dispersion agree on the sign, and span 0.32 eV, or 24% of r²SCAN+rVV10's value."}], "structure": {"about": "The full layer as r²SCAN+rVV10 relaxed it, in Å, without the hydrogens on carbon. The vacuum lies along +z.", "cell_in_the_plane": [[11.96, 0.0], [0.0, 11.96]], "molecules": ["C 1.86 4.42 20.18; C 1.58 5.29 18.96; C 2.61 5.13 17.84; C 2.31 6.04 16.67; S 3.66 5.98 15.41", "C 1.85 -1.57 20.17; C 1.57 -0.70 18.95; C 2.60 -0.85 17.84; C 2.30 0.06 16.66; S 3.65 0.00 15.41", "C 7.83 4.41 20.17; C 7.55 5.28 18.95; C 8.58 5.13 17.84; C 8.28 6.04 16.66; S 9.64 5.98 15.41", "C 4.84 1.42 20.17; C 4.56 2.29 18.95; C 5.59 2.14 17.84; C 5.29 3.05 16.66; S 6.65 2.99 15.41", "C 4.85 7.41 20.17; C 4.56 8.28 18.96; C 5.60 8.13 17.84; C 5.30 9.03 16.67; S 6.65 8.97 15.41", "C 10.83 1.43 20.17; C 10.55 2.30 18.96; C 11.58 2.14 17.84; C 11.28 3.05 16.67; S 12.63 2.99 15.42", "C 7.84 -1.56 20.18; C 7.56 -0.69 18.96; C 8.59 -0.85 17.84; C 8.29 0.06 16.67; S 9.64 0.00 15.42", "C -1.14 7.40 20.17; C -1.42 8.27 18.95; C -0.39 8.12 17.84; C -0.69 9.03 16.66; S 0.66 8.97 15.41"], "atoms_of_the_face_that_they_are_bonded_to": "Cu 3.17 7.39 13.89; Cu 6.16 10.38 13.89; Cu 3.17 1.41 13.89; Cu 6.16 4.40 13.89; Cu 9.15 7.39 13.89; Cu 0.18 10.38 13.89; Cu 9.15 1.41 13.89; Cu 0.18 4.40 13.89; Cu 3.18 4.54 13.92; Cu 6.17 7.53 13.92; Cu 3.17 10.52 13.92; Cu 6.16 1.54 13.92; Cu 9.16 4.54 13.92; Cu 0.18 7.53 13.92; Cu 9.16 10.52 13.92; Cu 0.19 1.55 13.92"}, "run_times": ["search for a layer's packing with the learned potential PET-MAD and D3(BJ), 9 runs (134 to 246 atoms): 6 to 635 s each on 32 vCPUs (AMD EPYC, Intel Xeon).", "r²SCAN+rVV10 relaxation, with the learned potential PET-MAD choosing the steps, 3 runs (120 to 204 atoms): 26 to 193 s each on 16 vCPUs (AMD EPYC).", "r²SCAN+rVV10 single point, with a search for lower electronic states, 11 runs (120 to 216 atoms): 162 to 368 s each on 16 vCPUs (AMD EPYC, Intel Xeon).", "anneals by molecular dynamics, and relaxations with a learned potential, and not DFT, 8 runs (132 to 216 atoms): 117 to 184 s each on one shared H100.", "r²SCAN+rVV10 start of a relaxation, with the learned potential PET-MAD choosing the steps, 40 runs (132 to 216 atoms): 66 to 231 s each on 16 vCPUs (AMD EPYC, Intel Xeon).", "r²SCAN+rVV10 relaxation of a molecule in the DFT code, with the learned potential PET-MAD choosing the steps, 2 runs (3 to 15 atoms): 14 to 24 s each on 8 vCPUs (AMD EPYC).", "r²SCAN+rVV10 single point of a molecule in the DFT code, with a search for lower electronic states, 2 runs (3 to 15 atoms): 18 to 27 s each on 8 vCPUs (AMD EPYC).", "search for a layer's weakest molecule with the learned potential PET-MAD and D3(BJ) (232 atoms): 159 s on 16 vCPUs (AMD EPYC).", "rev-vdW-DF2 single point, with a search for lower electronic states, 10 runs (120 to 216 atoms): 101 to 200 s each on 16 vCPUs (AMD EPYC, Intel Xeon).", "optB88-vdW single point, with a search for lower electronic states, 10 runs (120 to 216 atoms): 64 to 342 s each on 16 vCPUs (AMD EPYC, Intel Xeon).", "HSE06-D3(BJ) single point, with a search for lower electronic states (120 atoms): 25 s on one H100.", "HSE06-D3(BJ) single point, with a search for lower electronic states, 9 runs (132 to 216 atoms): 23 to 29 s each on one H200.", "rev-vdW-DF2 single point of a molecule in the DFT code, with a search for lower electronic states, 2 runs (3 to 15 atoms): 24 to 25 s each on 8 vCPUs (AMD EPYC).", "optB88-vdW single point of a molecule in the DFT code, with a search for lower electronic states, 2 runs (3 to 15 atoms): 20 to 21 s each on 8 vCPUs (AMD EPYC).", "HSE06-D3(BJ) single point of a molecule in the DFT code, with a search for lower electronic states, 2 runs (3 to 15 atoms): 23 to 27 s each on 8 vCPUs (AMD EPYC)."]}